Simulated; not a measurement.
{"formula": "La2CoZnC", "space_group": "P4/mmm", "property": "Bader charges", "method": {"name": "r²SCAN, with Bader's analysis of the density", "program": "our DFT code", "known_error": "In our tests on over 100 crystals, our DFT code's and VASP's mean charges of an element differed by 0.01 e in the median, and by about 0.3 e at most, in perchlorates, where our DFT code's match a calculation with all the electrons."}, "notes": ["A Bader charge is not an oxidation state: in a salt it's usually smaller, and in an alloy it also counts how the atoms share the space.", "Our own script averages the atoms' charges, and gives any maximum of the density on a bond between two like atoms of a non-metal or metalloid to those atoms.", "Electrons between the atoms, as in an electride, count as an atom's unless the density has a maximum there.", "The remaining notes are on the crystal's structure and ground state.", "r²SCAN puts the magnetic metals Cr, Fe and Co too low in energy beside many of their compounds, so one that has been made can seem unstable, most of all where that element is among its competing phases.", "r²SCAN can give a metal moments that are too large, or that the real one lacks, and can choose the wrong order."], "values": {"mean_charges_e": {"La": 1.37, "Co": -0.17, "Zn": -1.05, "C": -1.53}, "mean_basin_volumes_Å3": {"La": 23.4, "Co": 18.2, "Zn": 27.2, "C": 13.8}}, "structure": {"cell": {"a": 5.39, "c": 3.647}, "sites": [["La", "2e", 0, 0.5, 0.5], ["Co", "1a", 0, 0, 0], ["Zn", "1c", 0.5, 0.5, 0], ["C", "1b", 0, 0, 0.5]], "relaxed_in": "r²SCAN", "starting_structure": "a calculated one from the Alexandria database"}, "ground_state": {"method": "r²SCAN", "program": "our DFT code", "energy_above_hull_meV_per_atom": 19, "magnetic_order": "antiferromagnetic"}, "run_times": {"this_property": ["Our DFT code, r²SCAN single point with Bader charges (20 atoms, 256 k-points, spin-polarised): 77 s on 16 vCPUs (AMD EPYC)."]}}